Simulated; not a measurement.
{"formula": "C4H5CdClN2O3", "space_group": "P2_1/c", "property": "spin–orbit splittings at the band edges", "method": {"name": "r²SCAN with spin–orbit coupling", "program": "dft", "known_error": "In our tests on 11 semiconductors with no atom heavier than tellurium, r²SCAN's split-off energies were typically 5% under the measured ones (in Carrier and Wei, arXiv:cond-mat/0403409), while its gaps are usually too narrow, and its spin splittings have had only one test against measurement (Sakano et al., arXiv:1205.3005)."}, "notes": ["The bands, and so the gap, were made self-consistent with spin–orbit coupling, with no atom moved.", "The crystal has an inversion, which with time reversal keeps every level twofold, so no band's spins are split.", "Coordinates of k are in the reciprocal axes of the conventional cell.", "The remaining notes are on the crystal's structure and ground state.", "The gap in r²SCAN+rVV10 is typically 20 to 30% too narrow, by our tests."], "values": {"r²SCAN_gap_without_the_coupling_eV": 4.45, "r²SCAN_gap_with_the_coupling_eV": 4.45, "valence_top_at": "zone-boundary point k = (0.5, 0, 0)", "conduction_bottom_at": "near k = (0.15, 0, 0.31)", "valence_spin_splitting_meV": 0, "valence_spin_splitting_coefficient_α_eV_Å": 0, "conduction_spin_splitting_meV": 0, "conduction_spin_splitting_coefficient_α_eV_Å": 0}, "structure": {"cell": {"a": 6.837, "b": 10.279, "c": 10.858, "beta": 112.74}, "sites": [["Cd", "4e", 0.186, 0.141, 0.4989], ["C", "4e", 0.2248, 0.1442, 0.2106], ["C", "4e", 0.2422, 0.0725, 0.0972], ["C", "4e", 0.2621, 0.5681, 0.4491], ["C", "4e", 0.2745, 0.5597, 0.5791], ["O", "4e", 0.192, 0.235, 0.6984], ["O", "4e", 0.2396, 0.0781, 0.3123], ["O", "4e", 0.4421, 0.6442, 0.9096], ["N", "4e", 0.2129, 0.1391, 0.9856], ["N", "4e", 0.2247, 0.0529, 0.8979], ["H", "4e", 0.2107, 0.0869, 0.8066], ["H", "4e", 0.2784, 0.6489, 0.3903], ["H", "4e", 0.3006, 0.6384, 0.6492], ["H", "4e", 0.3726, 0.5651, 0.8606], ["H", "4e", 0.3931, 0.6467, 0.9827], ["Cl", "4e", 0.2178, 0.589, 0.1139]], "relaxed_in": "r²SCAN+rVV10", "starting_structure": "a measured one from the Crystallography Open Database"}, "ground_state": {"method": "r²SCAN+rVV10", "program": "dft", "energy_above_hull_meV_per_atom": 164, "magnetic_order": "none"}, "notes_on_the_results": {"notes": ["Without the coupling, neither edge is a threefold level that lies clear of the other bands, so no split-off energy is given."]}, "run_times": {"this_property": ["r²SCAN single point, 2 runs (64 atoms): 12 s (20 k-points) and 26 s (60 k-points) on 16 vCPUs (Intel Xeon).", "r²SCAN single point with band energies, 3 runs (64 atoms, 20 k-points): from 22 s (bands at 20 k-points) to 1.9 min (bands at 47 k-points) on 16 vCPUs (Intel Xeon), summing to 3.0 min.", "r²SCAN+SOC single point with band energies (64 atoms, 20 k-points, with a search for the band edges): 92 min on 16 vCPUs (Intel Xeon).", "Together these used 26 vCPU-hours."]}}